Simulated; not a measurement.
{"formula": "C8H18Cl4N2O4Pt", "space_group": "P2_1/c", "property": "orbital make-up of the electronic states", "method": {"name": "r²SCAN+rVV10, with Löwdin's projections of the states", "program": "our DFT code", "known_error": "In our tests on 61 crystals, our DFT code and VASP agreed within 0.05 eV on a centre and 1 point on a share nine times in ten, but another choice of orbitals often changes a share by 10 to 60% of itself, and typically moves a centre by 0.1 eV, or by 0.3 for an early metal's d and 0.7 for a metal's p."}, "notes": ["Our DFT code projects the states on free atoms' orbitals, made orthogonal by Löwdin's method, and our own script averages over energy, so counts and shares are approximate.", "A shell's centre is the mean energy of the middle 80% of its filled states, over all its element's atoms, and its marks are the means around their 10% and 90% points. Its count includes its share of the bonds, so a formally empty shell has one too.", "Energies are from the valence-band top, and states are counted down to −12 eV. A shell may have gaps between its marks, so its centre is a mean and needn't be a level. Weight in a distant band can pull a mark far out, and the centre too.", "The shares of the highest filled and the lowest empty state are means over any states that are degenerate with them. Those within 0.3 eV can differ, since a flatter band nearby can outweigh that state.", "The rest of the states lies in shells that aren't named, such as most elements' outer s, or in no orbital, as between the atoms. Most metals' empty p shells aren't projected on, so their neighbours' counts and shares take in part of that weight.", "These states are calculated without spin–orbit coupling, which would split Pt 5d.", "The remaining notes are on the crystal's structure and ground state.", "In a crystal of molecules, the gap in r²SCAN+rVV10 was typically 35 to 45% narrower than by G₀W₀ in our tests.", "With spin–orbit coupling a gap in r²SCAN+rVV10 is usually too narrow, so it needn't be nearer the real one than the gap without."], "caution": "Some of these results are doubtful; see the notes after them.", "values": {"filled_shells": {"N 2p": {"electrons_per_atom": 3.4, "centre_eV": -8.32, "lower_mark_eV": -10.9, "upper_mark_eV": -5.0}, "H 1s": {"electrons_per_atom": 0.6, "centre_eV": -6.41, "lower_mark_eV": -10.5, "upper_mark_eV": -3.9}, "Pt 5d": {"electrons_per_atom": 8.6, "centre_eV": -1.57, "lower_mark_eV": -4.8, "upper_mark_eV": -0.1}, "C 2p": {"electrons_per_atom": 2.6, "centre_eV": -6.08, "lower_mark_eV": -9.0, "upper_mark_eV": -3.8}, "O 2p": {"electrons_per_atom": 4.6, "centre_eV": -4.77, "lower_mark_eV": -8.9, "upper_mark_eV": -1.8}, "Cl 3p": {"electrons_per_atom": 5.5, "centre_eV": -2.73, "lower_mark_eV": -4.9, "upper_mark_eV": -0.9}}, "shares_within_0.3_eV_of_the_valence_band_top_percent": {"Pt 5d": 62, "Cl 3p": 36, "the rest": 1}, "shares_within_0.3_eV_of_the_conduction_band_bottom_percent": {"Pt 5d": 47, "Cl 3p": 44, "H 1s": 1, "C 2p": 1, "the rest": 8}, "shares_of_the_highest_filled_state_percent": {"Pt 5d": 58, "Cl 3p": 41, "the rest": 1}, "shares_of_the_lowest_empty_state_percent": {"Pt 5d": 48, "Cl 3p": 42, "H 1s": 1, "the rest": 9}}, "structure": {"cell": {"a": 8.061, "b": 10.069, "c": 10.67, "beta": 125.08}, "sites": [["N", "4e", 0.2317, 0.0812, 0.5285], ["H", "4e", 0.0226, 0.0165, 0.6534], ["H", "4e", 0.1351, 0.6142, 1.0118], ["H", "4e", 0.1773, 0.1772, 0.5095], ["H", "4e", 0.1372, 0.697, 0.3035], ["H", "4e", 0.291, 0.0703, 0.4657], ["H", "4e", 0.3372, 0.0501, 0.759], ["H", "4e", 0.3419, 0.6655, 0.6226], ["H", "4e", 0.4637, 0.2285, 0.2423], ["H", "4e", 0.4789, 0.528, 0.1998], ["Pt", "2a", 0, 0, 0], ["C", "4e", 0.0644, 0.5172, 0.9713], ["C", "4e", 0.3475, 0.698, 0.8207], ["C", "4e", 0.4018, 0.063, 0.6941], ["C", "4e", 0.4557, 0.6798, 0.7453], ["O", "4e", 0.2132, 0.7042, 0.2568], ["O", "4e", 0.3797, 0.6326, 0.9287], ["Cl", "4e", 0.1066, 0.1619, 0.1836], ["Cl", "4e", 0.2214, 0.0867, 0.9491]], "relaxed_in": "r²SCAN+rVV10", "starting_structure": "a measured one from the Crystallography Open Database"}, "ground_state": {"method": "r²SCAN+rVV10", "program": "our DFT code", "energy_above_hull_meV_per_atom": 134, "magnetic_order": "none"}, "notes_on_the_results": {"notes": ["What a shell has below the lowest energy that is counted, as in the 2s bands of N, O and F, is left out, so its count can be short. That limit may run through a band here, so the marks and centres of N 2p and H 1s may depend on it."]}, "run_times": {"this_property": ["Our DFT code, r²SCAN+rVV10 single point with density of states (74 atoms, 36 k-points, 294-point k-mesh for the density of states): 5.3 min on 16 vCPUs (Intel Xeon)."]}}